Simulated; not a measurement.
{"formula": "Tl2Cd2UO6", "space_group": "C2/m", "property": "effective masses", "method": {"name": "r²SCAN without spin–orbit coupling or phonons, as the bare bands' conductivity masses, averaged over each edge's carriers at 300 K", "program": "The DFT code and BoltzTraP2 26.3.1"}, "notes": ["A carrier's mass is the harmonic mean over directions.", "The distance to the next band is the least at one k-point, among the states within 0.1 eV of the edge.", "A density-of-states mass gives the effective density of states at 300 K, and can lie under the conductivity mass where a band isn't parabolic.", "Values are capped at 50 mₑ. A heavier mass is only rough, and the interpolation's noise can make it far too light.", "In reality an actinide's 5f bands are much changed by spin–orbit coupling and by correlation, which are left out, so the figures for any edge that is made of them are only a rough guide.", "Coordinates of k are in the reciprocal axes of the conventional cell.", "The remaining notes are on the crystal's structure and ground state.", "Where empty 5f levels set the gap, that in r²SCAN can be far narrower than a hybrid functional's, and we haven't tested it against measurement.", "With spin–orbit coupling a gap in r²SCAN is usually too narrow, so it needn't be nearer the real one than the gap without."], "caution": "Some of these results are doubtful; see the notes after them.", "structure": {"cell": {"a": 5.901, "b": 10.017, "c": 6.861, "beta": 108.79}, "sites": [["Tl", "4g", 0, 0.1752, 0], ["Cd", "4h", 0, 0.3365, 0.5], ["U", "2c", 0, 0, 0.5], ["O", "4i", 0.2343, 0, 0.3202], ["O", "8j", 0.2111, 0.1528, 0.6756]], "relaxed_in": "r²SCAN", "starting_structure": "a calculated one from the Alexandria database"}, "values": {"electron_mass_mₑ": "over 50", "electron_masses_by_direction_mₑ": {"at 5° from [10−1]": "over 50", "along b": "over 50", "at 14° from [101]": "over 50"}, "electron_density_of_states_mass_mₑ": 33, "effective_density_of_conduction_states_at_300_K_per_cm3": 4.8e+21, "conduction_bottom_at": "zone-boundary point k = (0, 0, 0.5)", "distance_to_the_next_conduction_band_eV": 0.55, "hole_mass_mₑ": 0.76, "hole_masses_by_direction_mₑ": {"along c": 0.67, "along b": 0.71, "normal to the bc plane": 0.99}, "hole_density_of_states_mass_mₑ": 0.79, "effective_density_of_valence_states_at_300_K_per_cm3": 1.8e+19, "valence_top_at": "Γ", "distance_to_the_next_valence_band_eV": 0.62}, "ground_state": {"method": "r²SCAN", "program": "dft", "energy_above_hull_meV_per_atom": 87, "magnetic_order": "none"}, "notes_on_the_results": {"notes": ["The conduction band comes within 0.02 eV of its bottom at Γ too.", "Electrons, whose edge lies at the zone-boundary point k = (0, 0, 0.5): 66 mₑ at 5° from [10−1], 97 along b and 320 at 14° from [101], with a harmonic mean of 110. Their band comes within 0.02 eV of that edge at Γ, where the gap counts as direct. Their density-of-states mass, with all bands and valleys, is 33.4 mₑ. At the edge's own wavevector, the next band lies 0.55 eV higher. Among the states within 0.1 eV of the edge, that vertical distance is no smaller.", "HSE06 puts the conduction bottom near k = (0.5, 0, −0.5), so the electrons' masses may differ from these.", "The gap of these bands, 1.53 eV, is well under HSE06's with spin–orbit coupling, 2.61, so their edges may be other states than the real ones, or have other shapes."], "on_the_method": {"known_error": "We have no test on bands as narrow as its electrons', whose masses depend strongly on the functional, and whose real carriers often hop as small polarons."}}, "run_times": {"this_property": ["r²SCAN single point with band energies, 2 runs (11 atoms, 48 k-points): 8 s (bands at 1 k-point) and 23 s (bands at 88 k-points) on 4 vCPUs (Intel Xeon).", "r²SCAN single point with band energies, 4 runs (11 atoms, 48 k-points): from 14 s (bands at 268 k-points) to 21 s (bands at 320 k-points) on 16 vCPUs (Intel Xeon), summing to 69 s.", "BoltzTraP2, band interpolation and Boltzmann transport (11 atoms, 2 bands, 516 irreducible k-points): 6 s on 4 vCPUs (Intel Xeon).", "Together these used 21 vCPU-minutes."]}}